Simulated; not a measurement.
{"formula": "InAlO3", "space_group": "P6_3/mmc", "property": "point defect", "of": {"defect": "F on O's site", "site": ["O", "4f", "1/3", "2/3", 0.0917]}, "method": {"name": "HSE06 supercell at one k-point, with the atoms held where r²SCAN left them after a search in PBEsol, and corrected for its size", "program": "VASP 6.6.1, with our DFT code for the band gap and the permittivities, and pydefect 0.10.1 for the correction", "known_error": "Twenty donors' levels were 0.13 eV from measured ones on average, but the eight deeper than 0.1 eV were 0.3 off and the worst 1.2."}, "notes": ["Charges from +1 to −1 were calculated, in a supercell of 90 atoms whose images lie 9.8 Å apart. There, at one mean-value k-point, away from Γ, VASP relaxed twelve defect structures with PBEsol, and then, with r²SCAN, the best at each charge that the defect held. A relaxation stops, often at its first step in the second functional, once it is predicted to gain under 4 meV more in the first or 8 meV in the second, and that gain is counted. One that runs out of steps may have up to 50 meV left. The size correction (after Kumagai and Oba) uses a static permittivity of 8.9 to 11.7 by axis. Of two sites it is on the one that is lowest at a charge of +1, by 0.25 eV in PBEsol. Its other charges were started only there, and on another site its levels may differ.", "Only the nearest neighbours are listed, so longer bonds may be left out.", "The remaining notes are on the crystal's structure and ground state.", "The gap in r²SCAN is typically 20 to 30% too narrow, by our tests."], "caution": "Some of these results are doubtful; see the notes after them.", "values": {"host_band_gap_eV": 4.05, "stable_charges": [1, 0], "transition_levels": [{"charges": "+1/0", "above_valence_band_eV": 4.01, "below_conduction_band_eV": 0.04, "kind": "shallow donor"}]}, "structure": {"cell": {"a": 3.251, "c": 11.871}, "sites": [["In", "2a", 0, 0, 0], ["Al", "2c", "1/3", "2/3", 0.25], ["O", "2b", 0, 0, 0.25], ["O", "4f", "1/3", "2/3", 0.0917]], "relaxed_in": "r²SCAN", "starting_structure": "a calculated one from the Materials Project"}, "ground_state": {"method": "r²SCAN", "program": "our DFT code", "energy_above_hull_meV_per_atom": 32, "magnetic_order": "none"}, "notes_on_the_results": {"notes": ["VASP then ran HSE06 on two of the defect's structures and on the perfect cell, with the atoms held. Those are the states that were stable in r²SCAN or might become so, and the hybrid hasn't tested any other charge. The valence-band top is the perfect cell's highest level, moved by r²SCAN's step from its k-point to the true top, and the gap of 4.1 eV is HSE06's by our DFT code.", "As the Fermi level rises through the gap, the defect's charge goes from +1 to 0. (+1/0) is shallow: no deeper state of its electron was found, and a hydrogen-like model with a calculated band mass of 0.3 free-electron masses binds it by roughly 0.042 eV. No negative state was found to be stable in the gap.", "Counting from the valence-band top, the study from r²SCAN's energies, in the same gap, has (+1/0) shallow, about 0.042 eV from the conduction-band bottom by a hydrogen-like model.", "At a charge of +1, it has 1 Al at 2.01 Å and 3 In at 2.30 Å, where O had 1 Al at 1.88 Å and 3 In at 2.17 Å.", "In HSE06 some of the charge is in a band at a charge of 0, so that state is left out.", "At a charge of −1 the extra electrons spread widely from each of the search's usual starting structures that settled in PBEsol, whose conduction band lies too low. So four distorted starting structures were relaxed again at a k-point where that band lies 1.21 eV higher. The lowest structure that kept those electrons localised was relaxed in r²SCAN at the usual k-point, and kept them there too.", "These further numbers aren't settled. A state at a charge of 0 isn't counted, since some of the charge is in a band. If it is counted, then by HSE06's own states, at +1 and 0, (+1/0) lies 0.33 eV inside the conduction band. The energy of so spread an electron depends on the cell. At its one k-point, the perfect crystal's lowest empty level lies 0.73 eV above the conduction-band bottom, and the electron gains up to 0.13 eV by exchange with itself.", "A shallow level's depth isn't the hybrid's own, since the model takes its mass and permittivity from the study in r²SCAN. HSE06 often makes so wide a gap too narrow, by a few tenths of an eV or, in the widest, by over 2 eV, so levels may lie further from one edge or both than is given, and one just inside the true gap may be missed.", "The remaining notes are on the crystal's structure and ground state.", "An estimate puts this formula's other structure higher. It rests on a stored DFT result in our DFT code's r²SCAN+rVV10, shifted by a fit to the scale of our DFT code's r²SCAN. Only the shift depends on a structure that a learned potential relaxed."]}, "run_times": {"this_property": ["Our DFT code, r²SCAN single point (10 atoms, 98 k-points): 3 s on 4 vCPUs (AMD EPYC 9R45).", "Our DFT code, HSE06 single point with band energies (10 atoms, 72 k-points, bands at 1 k-point): 7 s on 16 vCPUs (AMD EPYC).", "Our DFT code, r²SCAN single point with band energies (10 atoms, 243 k-points, bands at 4 k-points): 6 s on 4 vCPUs (AMD EPYC 7R13).", "Our DFT code, r²SCAN DFPT Γ-point phonons, permittivity and Born charges with their ground state (10 atoms, 98 k-points, further k-points of its own for the field's response): 20 s on 4 vCPUs (AMD EPYC 9R45).", "pydefect, finite-size charge corrections, 16 runs: 2 to 5 s each on 4 vCPUs, summing to 41 s.", "Its runs, timed or not, include those on the perfect crystal, and the semilocal search for the defect's structures."]}}